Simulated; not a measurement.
{"material": "amorphous SiO₂/largely crystalline HfO₂ with an oxide layer of 75% Pa and 25% B", "family": "dipole layers between amorphous silica and largely crystalline hafnia", "design": {"dopant": "B", "codopant": "Pa", "share": 75}, "added_cations_1e14_per_cm2": {"B": 1.81, "Pa": 5.44}, "method": "Learned potentials made this structure. NEP89 quenched the two films, and PET-MAD relaxed them, and then, with every mass set to 25 u, melted the middle of the stack at 5000 K, held it at 3200 K for 4.5 ps, cooled it to 1400 K in 9 ps and then to 100 K, and relaxed it. r²SCAN at 500 eV (PAW, Γ point, dipole correction) then relaxed it for up to 12 steps, towards 0.12 eV/Å. Atoms tagged 0 stayed where the potentials put them, and those tagged 2 moved as one body. The undoped stacks' and crystalline oxides' values were calculated beforehand in the DFT code, with the same PAW files. A threshold shift is the vacuum step of a blank, which is the same stack with a layer of HfO₂, less this stack's.", "check_against_measurements": "This method missed its check: for six elements, differences between mean shifts were 0.32 V off, where 0.25 was allowed and predicting no change gives 0.44. That supports a large change's direction, and not its size. The other quantities are unchecked. No measured shift was compared for B. No measured shift was compared for Pa.", "limits": "There is no silicon channel, gate metal or fixed charge, and the layer was put at the interface by hand. The potentials have no explicit long-range electrostatics. PET-MAD's energies favour large dipoles more than r²SCAN's do, so it probably exaggerates differences between layers. The slab's free faces can set its gap. The melt's height is fixed by an assumed volume for each oxide, which the added thickness mostly repeats.", "note": "This is one small glass. Its step scatters from glass to glass by 0.6 to 1.2 V, depending on the layer, so only the mean of many is a prediction. A state's shares are as the DFT code divides it among the atoms, and another division would give other shares.", "zero_of_the_shifts": "The blank only adds HfO₂ to HfO₂, which should shift nothing, yet its vacuum step lies 0.26 ± 0.05 V from that of the stack with no layer, for an unknown cause. So the zero of these shifts is unsure by about that much, and those from the blank were mostly more negative than the measured ones. This layer's mean shift is negative from the blank and positive from the stack with no layer, so the calculation doesn't show which way it moves a threshold.", "threshold_shift_of_all_cells_V": {"mean": -0.244, "standard_error": 0.064, "cells": 126, "mean_from_the_stack_with_no_layer": 0.022}, "left_out_of_the_mean_because": "the gap was under 0.2 eV", "r2SCAN": {"vacuum_step_hafnia_less_silica_eV": -3.353, "slab_gap_eV": 0.044, "highest_filled_state_shares": {"Si": 0.06, "O": 0.94, "Hf": 0.0, "Pa": 0.0, "B": 0.0}, "lowest_empty_state_shares": {"Si": 0.0, "O": 0.12, "Hf": 0.01, "Pa": 0.86, "B": 0.0}, "threshold_shift_V": 2.391, "largest_force_left_eV_per_angstrom": 0.108, "dopants": {"B": {"effective_coordination_number": 2.99, "oxygen_bond_angstrom": 1.368, "share_of_its_oxygens_on_Si": 0.33, "share_of_its_oxygens_on_Hf": 0.33}, "Pa": {"effective_coordination_number": 5.58, "oxygen_bond_angstrom": 2.19, "share_of_its_oxygens_on_Si": 0.39, "share_of_its_oxygens_on_Hf": 0.54}}, "Si_O_Si_bridges": 40, "oxygens_on_one_Si": 16, "O_O_bonds": 0}, "structure_from_the_learned_potentials": {"cell_angstrom": [10.5, 10.5, 30.0], "elements": "Si O Si O O Si Si O Si O O O O Si O Si O O O O Si O Si O O Si Si Si O O O O Si O O Si O O O Si O O O Si O Si O O O O O O O Si Si O O O O O O O Si Si Si O Si O O Si O O Hf Hf Hf Hf Hf O O O Hf Hf O Hf Hf O O O O O O Hf O O O O O O Hf Hf O Hf O O O O O O Hf O O O Hf O Hf O Hf Hf O O O O O Hf O Hf O O O O O Hf Hf O Hf Hf O O O O O O O O O O Pa O O O O Pa O B Pa O O O O O Pa O B O O O O O Pa Pa", "tags": "11110010100100000000010111100001010100101010001010110011000111111111001122212222211122112112121211111212111212122212112122121212122112212111212211111111111111111111111111", "positions_angstrom": [[6.95, 4.757, 9.257], [1.521, 9.376, 12.761], [3.389, 10.365, 15.837], [9.414, 8.542, 14.722], [0.617, 8.298, 5.955], [5.634, 7.336, 8.635], [4.021, 3.903, 10.212], [6.863, 6.361, 9.085], [7.271, 4.214, 15.644], [8.092, 10.269, 8.031], [0.619, 5.64, 6.09], [4.818, 8.012, 9.893], [3.835, 1.949, 5.464], [0.667, 4.243, 6.92], [4.625, 6.351, 7.809], [8.202, 0.136, 6.436], [4.425, 3.103, 7.706], [7.179, 9.641, 5.625], [0.771, 4.534, 8.519], [8.822, 2.155, 8.665], [4.677, 1.736, 8.544], [5.532, 4.341, 9.867], [8.435, 2.931, 7.298], [2.735, 9.781, 9.917], [4.408, 9.927, 14.669], [2.679, 3.476, 12.859], [5.369, 9.714, 13.349], [1.352, 7.004, 6.551], [7.817, 1.752, 6.314], [5.42, 7.312, 5.463], [9.778, 3.491, 6.598], [7.602, 5.539, 14.803], [3.579, 0.453, 6.107], [9.909, 2.715, 11.169], [2.006, 3.444, 6.488], [3.723, 8.84, 10.797], [9.753, 10.49, 5.956], [1.272, 7.04, 8.184], [2.795, 7.752, 11.611], [5.799, 8.831, 6.029], [4.555, 9.68, 11.947], [2.869, 7.014, 6.002], [2.178, 1.949, 12.631], [7.788, 0.97, 9.079], [6.238, 1.427, 8.868], [0.658, 9.84, 6.452], [8.038, 4.386, 10.377], [2.009, 0.063, 5.898], [0.825, 6.036, 10.608], [0.725, 9.852, 8.061], [8.202, 0.661, 10.612], [0.356, 0.242, 10.519], [3.978, 0.544, 7.685], [3.627, 3.347, 6.31], [0.588, 5.708, 12.167], [1.783, 1.633, 8.773], [5.976, 8.555, 7.622], [4.214, 4.76, 5.711], [7.401, 4.099, 7.821], [1.452, 4.519, 12.824], [0.882, 7.113, 12.912], [4.019, 2.276, 9.943], [8.861, 3.874, 11.649], [1.559, 5.73, 9.223], [9.68, 1.102, 11.164], [3.787, 3.971, 11.814], [1.473, 0.182, 9.285], [9.558, 5.178, 12.323], [4.566, 9.791, 5.546], [4.319, 6.324, 6.206], [2.267, 4.144, 16.964], [3.009, 5.026, 9.555], [6.853, 4.475, 23.005], [9.44, 2.722, 24.104], [4.19, 9.724, 24.096], [2.677, 4.562, 19.17], [9.442, 9.722, 24.101], [8.293, 0.976, 24.529], [5.444, 6.223, 22.521], [2.722, 6.224, 22.716], [1.606, 4.475, 23.008], [7.841, 8.114, 18.965], [6.606, 4.412, 20.717], [10.434, 2.747, 20.432], [9.439, 6.221, 24.103], [5.484, 4.478, 24.48], [1.244, 7.971, 20.993], [4.128, 0.834, 20.134], [0.234, 7.977, 24.47], [6.553, 7.993, 20.862], [3.593, 1.437, 16.336], [1.606, 7.976, 23.0], [0.784, 1.002, 17.411], [8.292, 4.475, 24.532], [4.153, 8.158, 19.827], [0.233, 4.47, 24.478], [7.018, 6.267, 19.034], [1.324, 1.027, 20.768], [5.337, 6.2, 20.254], [2.79, 7.798, 18.188], [9.31, 0.972, 20.77], [6.855, 7.97, 23.002], [4.084, 5.982, 18.629], [2.719, 2.727, 22.72], [6.573, 0.974, 20.915], [0.183, 1.887, 14.987], [8.624, 3.267, 15.607], [0.195, 2.717, 22.522], [5.242, 2.757, 20.353], [7.974, 6.221, 22.71], [6.653, 9.794, 18.917], [5.441, 2.733, 22.52], [6.857, 0.975, 23.002], [2.719, 9.726, 22.708], [0.144, 9.676, 20.404], [5.482, 0.976, 24.469], [1.127, 0.612, 13.542], [5.3, 9.662, 20.44], [8.293, 7.968, 24.529], [9.385, 4.596, 20.296], [7.969, 2.727, 22.715], [3.043, 7.979, 24.527], [9.167, 2.487, 18.69], [4.19, 2.726, 24.106], [9.636, 4.704, 17.561], [1.604, 0.975, 23.002], [3.444, 7.326, 16.405], [3.043, 0.973, 24.527], [4.722, 5.529, 15.599], [0.192, 9.726, 22.516], [5.484, 7.975, 24.473], [7.936, 0.942, 19.339], [7.866, 4.304, 18.87], [3.042, 4.478, 24.537], [4.192, 6.226, 24.106], [0.19, 6.252, 20.448], [5.442, 9.721, 22.513], [3.965, 2.939, 18.638], [1.385, 4.488, 20.898], [6.197, 3.079, 15.081], [0.199, 6.22, 22.523], [4.106, 4.489, 20.661], [0.233, 0.97, 24.476], [7.966, 9.722, 22.72], [9.68, 0.695, 12.78], [8.414, 0.286, 15.872], [2.526, 0.995, 18.647], [7.959, 3.095, 12.775], [9.376, 7.805, 20.18], [1.508, 6.266, 18.927], [1.28, 2.954, 18.932], [0.11, 3.156, 16.736], [9.276, 9.896, 18.734], [1.732, 8.09, 12.433], [10.195, 9.555, 16.479], [6.443, 0.444, 13.416], [3.267, 3.468, 14.363], [1.688, 9.572, 19.116], [8.491, 7.936, 17.092], [6.8, 4.479, 17.15], [4.218, 3.579, 16.177], [6.677, 2.56, 18.936], [4.652, 6.799, 16.124], [5.834, 7.483, 16.328], [3.483, 9.732, 17.351], [0.951, 8.21, 17.091], [6.245, 8.364, 13.57], [1.868, 10.243, 15.253], [7.565, 7.652, 15.096], [8.033, 1.57, 14.22]]}, "structure_after_r2SCAN": {"cell_angstrom": [10.5, 10.5, 30.0], "elements": "Si O Si O O Si Si O Si O O O O Si O Si O O O O Si O Si O O Si Si Si O O O O Si O O Si O O O Si O O O Si O Si O O O O O O O Si Si O O O O O O O Si Si Si O Si O O Si O O Hf Hf Hf Hf Hf O O O Hf Hf O Hf Hf O O O O O O Hf O O O O O O Hf Hf O Hf O O O O O O Hf O O O Hf O Hf O Hf Hf O O O O O Hf O Hf O O O O O Hf Hf O Hf Hf O O O O O O O O O O Pa O O O O Pa O B Pa O O O O O Pa O B O O O O O Pa Pa", "tags": "11110010100100000000010111100001010100101010001010110011000111111111001122212222211122112112121211111212111212122212112122121212122112212111212211111111111111111111111111", "positions_angstrom": [[6.956, 4.761, 9.248], [1.52, 9.397, 12.77], [3.292, 10.4, 15.798], [9.292, 8.705, 14.679], [0.617, 8.298, 5.955], [5.634, 7.336, 8.635], [4.039, 3.89, 10.182], [6.863, 6.361, 9.085], [7.224, 4.242, 15.604], [8.092, 10.269, 8.031], [0.619, 5.64, 6.09], [4.831, 8.024, 9.902], [3.835, 1.949, 5.464], [0.667, 4.243, 6.92], [4.625, 6.351, 7.809], [8.202, 0.136, 6.436], [4.425, 3.103, 7.706], [7.179, 9.641, 5.625], [0.771, 4.534, 8.519], [8.822, 2.155, 8.665], [4.677, 1.736, 8.544], [5.551, 4.34, 9.87], [8.435, 2.931, 7.298], [2.724, 9.786, 9.897], [4.295, 10.015, 14.606], [2.713, 3.471, 12.814], [5.309, 9.855, 13.309], [1.352, 7.004, 6.551], [7.817, 1.752, 6.314], [5.42, 7.312, 5.463], [9.778, 3.491, 6.598], [7.529, 5.569, 14.762], [3.579, 0.453, 6.107], [9.922, 2.72, 11.153], [2.006, 3.444, 6.488], [3.723, 8.873, 10.762], [9.753, 10.49, 5.956], [1.272, 7.04, 8.184], [2.834, 7.793, 11.636], [5.799, 8.831, 6.029], [4.547, 9.767, 11.9], [2.869, 7.014, 6.002], [2.165, 1.958, 12.622], [7.788, 0.97, 9.079], [6.238, 1.427, 8.868], [0.658, 9.84, 6.452], [8.05, 4.416, 10.385], [2.009, 0.063, 5.898], [0.866, 6.048, 10.602], [0.725, 9.852, 8.061], [8.195, 0.664, 10.615], [0.367, 0.233, 10.547], [3.978, 0.544, 7.685], [3.627, 3.347, 6.31], [0.641, 5.724, 12.149], [1.76, 1.678, 8.81], [5.976, 8.555, 7.622], [4.214, 4.76, 5.711], [7.401, 4.099, 7.821], [1.52, 4.548, 12.823], [0.913, 7.124, 12.914], [4.056, 2.265, 9.959], [8.894, 3.892, 11.622], [1.576, 5.726, 9.2], [9.681, 1.108, 11.124], [3.836, 3.964, 11.802], [1.471, 0.225, 9.256], [9.621, 5.163, 12.324], [4.566, 9.791, 5.546], [4.319, 6.324, 6.206], [2.211, 4.12, 16.897], [3.02, 5.016, 9.554], [6.766, 4.506, 22.954], [9.353, 2.753, 24.052], [4.103, 9.755, 24.045], [2.614, 4.592, 19.128], [9.355, 9.752, 24.05], [8.206, 1.006, 24.478], [5.357, 6.254, 22.469], [2.635, 6.255, 22.665], [1.519, 4.506, 22.956], [7.768, 8.15, 18.892], [6.534, 4.453, 20.663], [10.371, 2.774, 20.378], [9.352, 6.251, 24.052], [5.397, 4.508, 24.429], [1.169, 7.995, 20.941], [4.069, 0.867, 20.093], [0.147, 8.008, 24.418], [6.488, 8.027, 20.805], [3.503, 1.457, 16.344], [1.52, 8.006, 22.948], [0.702, 1.062, 17.404], [8.205, 4.506, 24.48], [4.078, 8.202, 19.776], [0.146, 4.501, 24.426], [6.955, 6.302, 18.972], [1.259, 1.052, 20.7], [5.271, 6.232, 20.194], [2.687, 7.837, 18.13], [9.237, 1.01, 20.723], [6.768, 8.001, 22.95], [4.014, 6.015, 18.582], [2.632, 2.758, 22.668], [6.514, 1.001, 20.862], [0.101, 1.919, 14.946], [8.592, 3.328, 15.602], [0.108, 2.748, 22.47], [5.182, 2.781, 20.296], [7.887, 6.252, 22.658], [6.588, 9.83, 18.861], [5.354, 2.764, 22.469], [6.77, 1.006, 22.95], [2.632, 9.756, 22.657], [0.086, 9.691, 20.344], [5.396, 1.007, 24.417], [1.071, 0.635, 13.481], [5.236, 9.691, 20.383], [8.206, 7.998, 24.478], [9.317, 4.615, 20.266], [7.882, 2.757, 22.664], [2.956, 8.009, 24.475], [9.119, 2.518, 18.636], [4.103, 2.757, 24.055], [9.572, 4.742, 17.554], [1.517, 1.005, 22.951], [3.37, 7.349, 16.364], [2.956, 1.004, 24.476], [4.621, 5.526, 15.585], [0.105, 9.757, 22.465], [5.397, 8.006, 24.421], [7.882, 0.973, 19.281], [7.812, 4.341, 18.813], [2.956, 4.509, 24.486], [4.104, 6.256, 24.054], [0.115, 6.268, 20.396], [5.355, 9.751, 22.462], [3.904, 2.958, 18.597], [1.318, 4.516, 20.852], [6.182, 3.094, 15.051], [0.112, 6.251, 22.471], [4.038, 4.518, 20.616], [0.146, 1.001, 24.424], [7.879, 9.753, 22.668], [9.624, 0.726, 12.767], [8.435, 0.425, 15.951], [2.476, 1.037, 18.607], [8.007, 3.127, 12.787], [9.312, 7.808, 20.087], [1.439, 6.282, 18.887], [1.231, 2.979, 18.898], [0.052, 3.18, 16.718], [9.22, 9.915, 18.705], [1.756, 8.113, 12.431], [10.141, 9.625, 16.479], [6.359, 0.6, 13.453], [3.328, 3.425, 14.326], [1.618, 9.611, 19.063], [8.381, 8.055, 17.001], [6.725, 4.508, 17.102], [4.181, 3.584, 16.144], [6.629, 2.594, 18.897], [4.567, 6.82, 16.042], [5.749, 7.522, 16.157], [3.406, 9.747, 17.305], [0.849, 8.214, 17.06], [6.235, 8.542, 13.58], [1.758, 10.283, 15.255], [7.521, 7.679, 15.0], [8.04, 1.618, 14.196]]}, "run_times": ["melt and quench of 2 cells with the learned potential PET-MAD, 64 runs (170 atoms): 2,174 to 5,826 s each on 4 vCPUs (AMD EPYC, Intel Xeon).", "r²SCAN relaxation, 128 runs (170 atoms): 224 to 2,794 s each on 16 vCPUs (AMD EPYC, Intel Xeon).", "HSE06 single point, 4 runs (170 atoms): 547 to 1,471 s each on 16 vCPUs (AMD EPYC, Intel Xeon)."]}